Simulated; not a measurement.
{"title": "Selective deposition: Hf(NMe₂)₄ [tetrakis(dimethylamido)hafnium] on a layer of the inhibitor benzotriazole on amorphous SiO₂ with 4.1 OH per nm²", "layer": {"each_molecule_binds_by": "benzotriazole + OH* → C₆H₄N₃* + H₂O", "molecules_in_the_full_cell": 3, "molecules_per_nm2": 2.1, "note": "The layer is taken as given here, whether or not it would form and last at a process's temperature."}, "notation": "A star marks what is bound to the surface, and an inhibitor's group is written as its formula in square brackets.", "series": [{"series": "Selective deposition: Hf(NMe₂)₄ [tetrakis(dimethylamido)hafnium] on a layer of benzotriazole on each surface", "what_changes": "the surface"}, {"series": "Selective deposition: each precursor on a layer of benzotriazole on amorphous SiO₂ with 4.1 OH per nm²", "what_changes": "the precursor"}, {"series": "Selective deposition: Hf(NMe₂)₄ [tetrakis(dimethylamido)hafnium] on a layer of each inhibitor on amorphous SiO₂ with 4.1 OH per nm²", "what_changes": "the inhibitor"}], "method": {"slab": "The slab was cut from a glass that the learned potential PET-MAD-S 1.6 quenched from the melt, and that r²SCAN+rVV10 relaxed to zero stress. Its lower part is held, and the cut bonds there are capped with H or OH. That potential chose which silanols to condense, and annealed the top, and r²SCAN+rVV10 then chose among several forms. Learned potentials proposed the layer's packing. For this record DFT relaxed all but the 34 held atoms of the slab's 134 (Si₂₉C₁₈H₂₁N₉O₅₇), in a periodic cell of 12.05 by 12.04 Å at 91° (1.45 nm²) that is 30 Å high. Those atoms and that height are the full layer's.", "dft": "Plane-wave PAW DFT, with a cutoff of 540 eV (around which the plane waves fade out), the Γ point alone, Gaussian smearing of 0.01 eV and a dipole correction. Each gas is one molecule in a box, at the same cutoff. Structures were converged on r²SCAN+rVV10's own forces, to 0.05 eV/Å, or at worst 0.1, unless a doubt says otherwise, by our optimiser, in which a learned potential only chooses the next point. Each energy is then a single point with a search for lower electronic states, magnetic ones included. The values in HSE06-D3(BJ), optB88-vdW, rev-vdW-DF2 and ωB97M-V are such single points on r²SCAN+rVV10's structures, and not those methods' own minima or saddles.", "search": "The structures were proposed by the potential PET-MAD (PET-MAD-S 1.6, learned from r²SCAN without spin), with D3(BJ) added. For binding, the whole precursor was dropped on the layer from up to 32 starts, and the lowest were briefly annealed with the layer. A reaction's own start counts as bound too, unless the potential's way in to it has a hump that would hinder it. A lower start behind such a hump is noted, or listed as a reaction if it binds by over 1.8 eV. Each search's energies count from the lowest, in DFT, of a few forms of the layer alone, among them any lower one that it had itself made. These reactions were searched, unless a note says otherwise: up to three sorts with the face itself, at the roomiest places that the layer leaves, and the likeliest of a few sorts of attack on the inhibitor. For each, the precursor was lowered into the layer from up to 32 starts, held with its bonds half made, and annealed. The lowest structures were climbed to saddles, or scanned along those bonds. Where the top was low, the precursor was also drawn back out by stages, to look for a higher point on its way in. DFT then converged the best path's top and its products, but didn't follow the path between them. A saddle has a negative curvature in DFT along the reacting bonds, and may have soft unstable motions besides. Where none was reached, the top is a structure that springs held, without the springs' energy, which can lie above or below the true saddle. Where the way in has a top too, the values are for the one whose free energy at 500 K is estimated to be higher, and each rate takes whichever is higher by its own method and temperature. A second learned potential also annealed some of the best structures, and its structure is used where DFT found that clearly lower. A lower pose or path, or another reaction altogether, may exist.", "states": "All of these are r²SCAN+rVV10's, unless a key names another method. An atom's number is its place in the cell, and a bonded neighbour is any atom within about 1.3 times the sum of the covalent radii, which at a saddle can be a mere contact. Energies count from the surface before the step, with any arriving gas far away. A slab's gap and edges are those of the whole thin slab at its k-points, surface states and underside included, so they aren't the material's own. The dipole is the whole cell's, and is positive where its positive end is on top. The room above a site is the mean distance to the inhibitors' nearest heavy atom from points 1.5, 3 and 4.5 Å above it, each counted up to 6 Å. Positions are those of the precursor and the atoms that hold it, with the vacuum along +z.", "rates": "Rates are by transition-state theory, from each named method's energies on r²SCAN+rVV10's structures, with a value for each temperature. The spread is the range of the methods' logarithms. rev-vdW-DF2 and optB88-vdW are close kin, so their agreement shows little. Gases are ideal, with their translation, rigid rotation, symmetry number and spin. Calculated vibrations are r²SCAN+rVV10's harmonic ones, of the whole molecule and of the surface's light atoms that it engages. A small imaginary one counts as real, and any under 50 cm⁻¹ is raised to that. Estimated vibrations come from a rule of ours, which turns a gas's rigid motions into soft vibrations and is fitted to calculated ones, so their prefactors are only typical ones. On 919 calculated states, most of them outside that fit, it misses the free energy's thermal part by 12% on average (about 13-fold in a rate at 280 °C), and by far more with bulky ligands, so it's shifted to match a like calculated state where there is one. For a bulky precursor that is bonded or reacting on an insulator's layer, that shift instead comes from fits of ours to how tightly its structure is held, made on about 4,000 calculated states. With each face left out in turn, they miss those states' thermal part by 5% on average (about threefold in a rate at 250 °C). They're less sure in the most crowded states, and at a top that is no saddle. Every site is taken to cover 0.2 nm², to match the calculated one, to ignore its neighbours and to trap each molecule that strikes it while it's empty. Desorption follows from that by detailed balance. “At once” marks a constant over kT/h, about 10¹³ s⁻¹, where this theory fails and no spread is given. A reaction's rate is how fast an unreacted site is converted for good, if that were its only reaction. A product can fall back until its by-product leaves, or until a further step uses it up, which is assumed to take a second. Only the time that a site spends unreacted is counted, so a rate can exceed that step's. A reaction with no barrier, whose product lies below the bound molecule, is taken straight from the gas, with no wait as that molecule, so its rate is an upper limit. The rate includes the wait for a molecule, so it can't exceed the collisions, and methods that all reach that limit may still differ on the barrier. Tunnelling, other conformers and a weakly bound molecule's free gliding are left out, so the spread isn't the whole error. These are single steps on an ideal face, and not rates of growth."}, "known_errors": ["A second check judged r²SCAN+rVV10's mean errors by pass marks that we fixed beforehand. Its measurements are mostly of small molecules, and its desorptions mostly of weakly bound ones, near 200 K. The 55 free-energy barriers to desorption from metals were 22% off, mostly too high, which passes, but is no better than guessing one value for all (rev-vdW-DF2 was 30% off, mostly too low, and misses). Without Au and Ag r²SCAN+rVV10's error is 32%, which would miss. The 31 on bare oxides and graphite were 18% off, which passes (rev-vdW-DF2 was 29% off, and misses). The 20 prefactors of desorption were 1.5 decades off, mostly too high, which only just passes, but is no better than guessing one value for all. The 16 free-energy barriers to a first reaction on metals were 26% off, mostly too low, which misses (rev-vdW-DF2 was 26% off, mostly too low, and misses). The 14 free-energy barriers to a layer's decomposition on metals were 51% off, mostly too high, which misses, and is no better than guessing one value for all (rev-vdW-DF2 was 50% off, and misses). The worst was four times too high, in a perfect layer that left its fragments no free site, and 3 more layers gave no value. The 10 chances that a precursor reacts at a collision were 4.2 decades off, too high in 8, which misses, and is no better than guessing one value for all (rev-vdW-DF2 was 4.0 decades off, too high in 8, and misses). About half of those references are our estimates from the dose that saturates a face, whereas the calculation is for its best site. The 12 chances that H₂ or CH₄ reacts at a collision with a metal were 1.6 decades off, too high in 12, which passes (rev-vdW-DF2 was 1.0 decades off, too high in 10, and passes). The 43 full layers' densities were 27% off, which misses. On metals the outcome was right for 42 of 43 molecules that react on heating, and 18 of 27 that leave whole, which misses. Another 5 of its slowest cases hadn't ended. No rate was checked for a precursor of Mo, Ru or Hf, on a native oxide, or for any precursor on a layer.", "The layer is one packing in a small periodic cell, on an ideal slab, and a missing molecule repeats in every cell. A real layer has a range of gaps, and boundaries and dirt, and can spread aside to make room. A co-reactant can also change it, as by hydrolysing a silane's remaining ligands. So these numbers don't say whether a real film grows. No barrier in a layer has been checked against a measurement.", "Forty cases on layers were searched again, from another seed and with twice the effort. In r²SCAN+rVV10, 76 bound states moved by 0.06 eV on average (5% of the binding), and three were lower by 0.2 to 0.9 eV. 126 reactions' tops moved by 0.15 eV (13% of their mean distance from the gas's level): 12 were lower by 0.2 to 1.3 eV, and 14 higher by 0.2 to 1.0. Both searches share their potentials and their rules for sites, and can miss the same path.", "Outside the rates, energies are electronic ones, extrapolated to no smearing, with no zero-point, thermal or entropy terms and no spin–orbit coupling. They hold for this slab and coverage, and the slab's size wasn't varied for this case.", "These are calculated steps on ideal slabs, and no forecast of whether or where a film grows, even where the methods agree. A rule that we built on such steps called 22 of 50 published cases of selective deposition rightly (44%), where always saying “no selectivity” gets 25.", "The SiO₂ slab isn't in its lowest form. The values here count from the slab as it was prepared, unless they say otherwise."], "doubts": ["This is one patch of 1.5 nm² of one glass, whose sites differ from each other and from other patches'. It has strained small rings, and hollows about 5 Å deep."], "on_the_full_layer": {"the_layer_alone": {"room_above_the_roomiest_site_Å": 3.8, "gap_eV": {"r²SCAN+rVV10": 3.04, "HSE06-D3(BJ)": 3.76}, "band_edges_from_the_vacuum_eV": {"r²SCAN+rVV10": {"highest_filled": -5.72, "lowest_empty": -2.69}, "HSE06-D3(BJ)": {"highest_filled": -6.09, "lowest_empty": -2.33}}, "dipole_e_Å": 0.05}, "binding": {"value": {"quantity": "adsorption energy of the whole precursor, which is negative where it binds", "eV": {"r²SCAN+rVV10": -0.86, "HSE06-D3(BJ)": -0.95, "optB88-vdW": -1.23, "rev-vdW-DF2": -0.78, "ωB97M-V": -1.01}, "agreement": "The slab's 5 methods with dispersion agree on the sign, and span 0.45 eV, or 52% of r²SCAN+rVV10's value."}, "held_by": "no bond or hydrogen bond, going by distances", "shortest_distances_Å": {"its H to an inhibitor's N": 2.53}, "height_of_its_Hf_above_the_undisturbed_layer's_highest_heavy_atom_Å": 0.5, "bader_charge_of_the_bound_molecule_e": 0.02}, "reactions": [{"sort": "exchange of its NMe₂ with the face's O–H", "equation": "O–H* + Hf(NMe₂)₄ → O–Hf(NMe₂)₃* + HNMe₂", "outcome": "DFT converged a saddle, which in the learned potential leads from the whole precursor to the products. On the way in between the inhibitors, the potential found no hump that lay above both its own top of the reaction and a level 1.1 eV under the gas.", "values": [{"quantity": "energy of the saddle, from the layer and the gas apart", "eV": {"r²SCAN+rVV10": -0.41, "HSE06-D3(BJ)": -0.29, "optB88-vdW": -0.62, "rev-vdW-DF2": -0.06, "ωB97M-V": -0.65}, "agreement": "The slab's 5 methods with dispersion agree on the sign, and span 0.59 eV, or 144% of r²SCAN+rVV10's value."}, {"quantity": "barrier, from the bound precursor to the saddle", "eV": {"r²SCAN+rVV10": 0.45, "HSE06-D3(BJ)": 0.66, "optB88-vdW": 0.61, "rev-vdW-DF2": 0.72, "ωB97M-V": 0.36}, "agreement": "The slab's 5 methods with dispersion span 0.36 eV, or 80% of r²SCAN+rVV10's value."}, {"quantity": "reaction energy with all the products on the surface, from the layer and the gas apart", "eV": {"r²SCAN+rVV10": -2.09, "HSE06-D3(BJ)": -1.99, "optB88-vdW": -2.29, "rev-vdW-DF2": -1.73, "ωB97M-V": -2.32}, "agreement": "The slab's 5 methods with dispersion agree on the sign, and span 0.59 eV, or 28% of r²SCAN+rVV10's value."}, {"quantity": "reaction energy with its last product in the gas, from the layer and the gas apart", "eV": {"r²SCAN+rVV10": -1.42, "HSE06-D3(BJ)": -1.44, "optB88-vdW": -1.56, "rev-vdW-DF2": -1.2, "ωB97M-V": -1.6}, "agreement": "The slab's 5 methods with dispersion agree on the sign, and span 0.40 eV, or 28% of r²SCAN+rVV10's value."}], "states": [{"state": "the reaction's top", "energy_eV": -0.41, "lengths_Å": {"H93–N137": 2.5, "Hf135–O94": 2.44, "O92–H93": 0.97, "H95–O92": 1.62, "Hf135–N137": 2.11, "O94–H95": 0.99}, "height_of_its_Hf_above_the_undisturbed_layer's_highest_heavy_atom_Å": -1.7, "bonded_neighbours_Å": {"O92": "H93 0.97, Si72 1.62", "H93": "O92 0.97", "H95": "O94 0.99"}, "bader_charges_e": {"O92": -1.46, "H93": 0.64, "O94": -1.5, "H95": 0.66, "Hf135": 2.45, "N137": -1.25}, "gap_eV": {"r²SCAN+rVV10": 1.31, "HSE06-D3(BJ)": 2.21}, "dipole_e_Å": -0.33}, {"state": "the products on the surface", "energy_eV": -2.09, "lengths_Å": {"H93–N137": 1.02, "Hf135–O94": 2.17, "O92–H93": 2.18, "H95–O92": 1.01, "Hf135–N137": 2.37, "O94–H95": 1.48}, "height_of_its_Hf_above_the_undisturbed_layer's_highest_heavy_atom_Å": -1.8, "bonded_neighbours_Å": {"O92": "H95 1.01, Si72 1.58", "H93": "N137 1.02", "O94": "Si74 1.59, Hf135 2.17", "H95": "O92 1.01"}, "bader_charges_e": {"O92": -1.53, "H93": 0.41, "O94": -1.56, "H95": 0.67, "Hf135": 2.48, "N137": -1.12}, "gap_eV": {"r²SCAN+rVV10": 1.71, "HSE06-D3(BJ)": 2.62}, "dipole_e_Å": 0.11}, {"state": "the surface without what leaves", "energy_eV": -1.42, "lengths_Å": {"Hf135–O94": 2.03, "H95–O92": 0.99, "O94–H95": 1.6}, "height_of_its_Hf_above_the_undisturbed_layer's_highest_heavy_atom_Å": -1.9, "bonded_neighbours_Å": {"O92": "H95 0.99, Si72 1.58", "O94": "Si74 1.60, Hf135 2.03", "H95": "O92 0.99"}, "bader_charges_e": {"O92": -1.51, "O94": -1.54, "H95": 0.66, "Hf135": 2.45}, "gap_eV": {"r²SCAN+rVV10": 2.24, "HSE06-D3(BJ)": 3.18}, "dipole_e_Å": 0.12}]}, {"sort": "an attack at the N that anchors the inhibitor, with a ligand going to the face's Si", "equation": "[C₆H₄N₃]* + Hf(NMe₂)₄ → NMe₂* + [C₆H₄N₃]Hf(NMe₂)₃", "outcome": "DFT converged a saddle, which in the learned potential leads from the whole precursor to the products. On the way in between the inhibitors, the potential found no hump that lay above both its own top of the reaction and a level 1.1 eV under the gas.", "doubts": ["Some of these results are doubtful; see the notes after them."], "values": [{"quantity": "energy of the saddle, from the layer and the gas apart", "eV": {"r²SCAN+rVV10": -0.08, "HSE06-D3(BJ)": 0.05, "optB88-vdW": -0.29, "rev-vdW-DF2": 0.21, "ωB97M-V": -0.44}, "agreement": "The slab's 5 methods with dispersion disagree on the sign, and span 0.65 eV, about a value near zero."}, {"quantity": "barrier, from the bound precursor to the saddle", "eV": {"r²SCAN+rVV10": 0.78, "HSE06-D3(BJ)": 1.0, "optB88-vdW": 0.94, "rev-vdW-DF2": 0.99, "ωB97M-V": 0.56}, "agreement": "The slab's 5 methods with dispersion span 0.44 eV, or 56% of r²SCAN+rVV10's value."}, {"quantity": "reaction energy with all the products on the surface, from the layer and the gas apart", "eV": {"r²SCAN+rVV10": -1.69, "HSE06-D3(BJ)": -1.77, "optB88-vdW": -1.97, "rev-vdW-DF2": -1.5, "ωB97M-V": -1.91}, "agreement": "The slab's 5 methods with dispersion agree on the sign, and span 0.47 eV, or 28% of r²SCAN+rVV10's value."}, {"quantity": "reaction energy with its last product in the gas, from the layer and the gas apart", "eV": {"r²SCAN+rVV10": -0.51, "HSE06-D3(BJ)": -0.44, "optB88-vdW": -0.34, "rev-vdW-DF2": -0.44, "ωB97M-V": -0.53}, "agreement": "The slab's 5 methods with dispersion agree on the sign, and span 0.19 eV, or 37% of r²SCAN+rVV10's value."}], "states": [{"state": "the reaction's top", "energy_eV": -0.08, "lengths_Å": {"Hf135–N101": 2.6, "N137–Si71": 1.84, "Hf135–N137": 2.49, "N101–Si71": 2.51}, "height_of_its_Hf_above_the_undisturbed_layer's_highest_heavy_atom_Å": -1.5, "bonded_neighbours_Å": {"N101": "N100 1.31, N102 1.36, Hf135 2.60"}, "bader_charges_e": {"Si71": 3.28, "N101": -0.27, "Hf135": 2.45, "N137": -1.46}, "gap_eV": {"r²SCAN+rVV10": 1.57, "HSE06-D3(BJ)": 2.48}, "dipole_e_Å": 0.32}, {"state": "the products on the surface", "energy_eV": -1.69, "lengths_Å": {"Hf135–N101": 2.23, "N137–Si71": 1.7, "Hf135–N137": 5.92, "N101–Si71": 6.98}, "height_of_its_Hf_above_the_undisturbed_layer's_highest_heavy_atom_Å": 0.0, "bonded_neighbours_Å": {"N101": "N100 1.30, N102 1.36, Hf135 2.23"}, "bader_charges_e": {"Si71": 3.32, "N101": -0.3, "Hf135": 2.44, "N137": -1.54}, "gap_eV": {"r²SCAN+rVV10": 1.92, "HSE06-D3(BJ)": 2.86}, "dipole_e_Å": 0.04}, {"state": "the surface without what leaves", "energy_eV": -0.51, "lengths_Å": {"N137–Si71": 1.7}, "bader_charges_e": {"Si71": 3.32, "N137": -1.53}, "gap_eV": {"r²SCAN+rVV10": 2.43, "HSE06-D3(BJ)": 3.47}, "dipole_e_Å": 0.15}], "notes_on_the_results": {"doubts": ["Its saddle is so flat that the precursor's and the reacting atoms' vibrations show no unstable mode, so it may be only a shoulder."]}}], "rates": {"celsius": [150, 250, 350], "gas_pressure_Pa": 10, "log10_collisions_with_a_site_per_second": [4.1, 4.1, 4.0], "the_whole_molecule": {"vibrations": "estimated", "entropy_of_adsorption_J_per_mol_K_at_250_C_and_1_bar": -215, "desorption": {"log10_prefactor_per_second_at_250_C": 19.1, "arrhenius_activation_energy_eV_at_250_C": {"r²SCAN+rVV10": 0.75, "rev-vdW-DF2": 0.67, "optB88-vdW": 1.12, "HSE06-D3(BJ)": 0.83, "ωB97M-V": 0.89}, "log10_rate_constant_per_second": {"r²SCAN+rVV10": [10.2, 11.9, 13.0], "rev-vdW-DF2": [11.1, 12.7, "at once"], "optB88-vdW": [5.7, 8.3, 10.0], "HSE06-D3(BJ)": [9.1, 11.1, 12.3], "ωB97M-V": [8.4, 10.5, 11.9], "spread": [5.4, 4.4, null]}}, "log10_share_of_sites_taken_if_it_did_not_react": {"r²SCAN+rVV10": [-6.0, -7.8, -9.0], "rev-vdW-DF2": [-7.0, -8.6, -9.6], "optB88-vdW": [-1.6, -4.2, -6.0], "HSE06-D3(BJ)": [-5.0, -7.0, -8.3], "ωB97M-V": [-4.3, -6.4, -7.8], "spread": [5.4, 4.4, 3.6]}}, "reactions": [{"equation": "O–H* + Hf(NMe₂)₄ → O–Hf(NMe₂)₃* + HNMe₂", "vibrations": "calculated and estimated", "over_its_transition_state_from_the_bound_molecule": {"log10_prefactor_per_second_at_250_C": 10.5, "arrhenius_activation_energy_eV_at_250_C": {"r²SCAN+rVV10": 0.47, "rev-vdW-DF2": 0.74, "optB88-vdW": 0.63, "HSE06-D3(BJ)": 0.67, "ωB97M-V": 0.38}, "log10_rate_constant_per_second": {"r²SCAN+rVV10": [4.9, 6.0, 6.7], "rev-vdW-DF2": [1.8, 3.5, 4.6], "optB88-vdW": [3.0, 4.5, 5.4], "HSE06-D3(BJ)": [2.5, 4.1, 5.1], "ωB97M-V": [6.1, 6.9, 7.5], "spread": [4.3, 3.4, 2.9]}}, "log10_reverse_rate_constant_per_second": {"r²SCAN+rVV10": [-5.5, -1.7, 0.8], "rev-vdW-DF2": [-5.3, -1.6, 0.9], "optB88-vdW": [-5.4, -1.7, 0.9], "HSE06-D3(BJ)": [-5.7, -1.9, 0.7], "ωB97M-V": [-5.3, -1.6, 0.9], "spread": [0.4, 0.3, 0.2]}, "desorption_of_its_by_product": {"log10_rate_constant_per_second": {"r²SCAN+rVV10": [12.0, "at once", "at once"], "rev-vdW-DF2": ["at once", "at once", "at once"], "optB88-vdW": [11.2, 12.6, "at once"], "HSE06-D3(BJ)": ["at once", "at once", "at once"], "ωB97M-V": [11.4, 12.7, "at once"]}}, "log10_chance_that_a_colliding_molecule_reacts_before_it_leaves": {"r²SCAN+rVV10": [-5.2, -5.9, -6.3], "rev-vdW-DF2": [-9.3, -9.2, -9.1], "optB88-vdW": [-2.7, -3.8, -4.6], "HSE06-D3(BJ)": [-6.6, -7.0, -7.2], "ωB97M-V": [-2.4, -3.6, -4.4], "spread": [6.9, 5.6, 4.7]}, "log10_rate_per_site_per_second_if_it_were_the_only_reaction": {"r²SCAN+rVV10": [-1.1, -1.8, -2.2], "rev-vdW-DF2": [-5.2, -5.1, -5.0], "optB88-vdW": [1.4, 0.2, -0.5], "HSE06-D3(BJ)": [-2.5, -2.9, -3.2], "ωB97M-V": [1.8, 0.5, -0.3], "spread": [7.0, 5.6, 4.7]}}, {"equation": "[C₆H₄N₃]* + Hf(NMe₂)₄ → NMe₂* + [C₆H₄N₃]Hf(NMe₂)₃, where the inhibitor's group is in square brackets", "vibrations": "estimated", "over_its_transition_state_from_the_bound_molecule": {"log10_prefactor_per_second_at_250_C": 8.1, "log10_rate_constant_per_second": {"r²SCAN+rVV10": [-1.8, 0.1, 1.4], "rev-vdW-DF2": [-4.4, -2.0, -0.4], "optB88-vdW": [-3.7, -1.5, 0.1], "HSE06-D3(BJ)": [-4.4, -2.0, -0.4], "ωB97M-V": [0.7, 2.1, 3.1], "spread": [5.1, 4.1, 3.5]}}, "log10_rate_per_site_per_second_if_it_were_the_only_reaction": {"r²SCAN+rVV10": [-7.8, -7.7, -7.6], "rev-vdW-DF2": [-11.3, -10.6, -10.0], "optB88-vdW": [-5.3, -5.7, -5.9], "HSE06-D3(BJ)": [-9.4, -9.0, -8.7], "ωB97M-V": [-3.6, -4.3, -4.7], "spread": [7.7, 6.3, 5.3]}}]}}, "run_times": ["annealing of the layer with the learned potential PET-MAD and D3(BJ), 2 runs (123 to 134 atoms): 664 to 867 s each on 16 vCPUs (AMD EPYC).", "search for the precursor's poses on the layer with the learned potential PET-MAD and D3(BJ), 2 runs (160 to 171 atoms): 884 to 1,066 s each on 16 vCPUs (Intel Xeon).", "search for the precursor's reaction in the layer with the learned potential PET-MAD and D3(BJ), 4 runs (160 to 171 atoms): 3,092 to 3,930 s each on 16 vCPUs (Intel Xeon).", "r²SCAN+rVV10 relaxation of a molecule in the DFT code, with the learned potential PET-MAD choosing the steps, 3 runs (37 to 41 atoms): 101 to 306 s each on 16 vCPUs (AMD EPYC, Intel Xeon).", "r²SCAN+rVV10 single point of a molecule in the DFT code, with a search for lower electronic states, 3 runs (37 to 41 atoms): 54 to 133 s each on 16 vCPUs (AMD EPYC).", "r²SCAN+rVV10 relaxation, with the learned potential PET-MAD choosing the steps, 22 runs (119 to 171 atoms): 25 to 798 s each on 16 vCPUs (AMD EPYC, Intel Xeon).", "anneals by molecular dynamics, and relaxations with a learned potential, and not DFT, 6 runs (160 to 171 atoms): 66 to 289 s each on one shared H100.", "r²SCAN+rVV10 single point, with a search for lower electronic states, 18 runs (119 to 171 atoms): 82 to 391 s each on 16 vCPUs (AMD EPYC, Intel Xeon).", "r²SCAN+rVV10 search for a saddle in the DFT code, with the learned potential PET-MAD choosing the steps, 4 runs (160 to 171 atoms): 149 to 339 s each on 16 vCPUs (Intel Xeon).", "r²SCAN+rVV10 relaxation of a molecule in the DFT code, with the learned potential PET-MAD choosing the steps (10 atoms): 20 s on 8 vCPUs (AMD EPYC).", "r²SCAN+rVV10 single point of a molecule in the DFT code, with a search for lower electronic states (10 atoms): 21 s on 8 vCPUs (AMD EPYC).", "rev-vdW-DF2 single point, with a search for lower electronic states, 3 runs (119 to 134 atoms): 40 to 83 s each on 16 vCPUs (AMD EPYC).", "optB88-vdW single point, with a search for lower electronic states, 3 runs (119 to 134 atoms): 64 to 140 s each on 16 vCPUs (AMD EPYC).", "HSE06-D3(BJ) single point, with a search for lower electronic states, 2 runs (123 to 134 atoms): 19 s each on one H200.", "ωB97M-V single point, with a search for lower electronic states, 2 runs (123 to 134 atoms): 39 to 42 s each on one H200.", "rev-vdW-DF2 single point of a molecule in the DFT code, with a search for lower electronic states, 3 runs (37 to 41 atoms): 31 to 37 s each on 16 vCPUs (AMD EPYC).", "optB88-vdW single point of a molecule in the DFT code, with a search for lower electronic states, 3 runs (37 to 41 atoms): 23 to 98 s each on 16 vCPUs (AMD EPYC, Intel Xeon).", "HSE06-D3(BJ) single point of a molecule in the DFT code, with a search for lower electronic states (37 atoms): 22 s on one H200.", "ωB97M-V single point of a molecule in the DFT code, with a search for lower electronic states (37 atoms): 55 s on one H200.", "rev-vdW-DF2 single point of a molecule in the DFT code, with a search for lower electronic states (10 atoms): 14 s on 8 vCPUs (AMD EPYC).", "optB88-vdW single point of a molecule in the DFT code, with a search for lower electronic states (10 atoms): 15 s on 8 vCPUs (AMD EPYC).", "HSE06-D3(BJ) single point of a molecule in the DFT code, with a search for lower electronic states (10 atoms): 18 s on 8 vCPUs (AMD EPYC).", "ωB97M-V single point of a molecule in the DFT code, with a search for lower electronic states (10 atoms): 42 s on 8 vCPUs (AMD EPYC).", "HSE06-D3(BJ) single point of a molecule in the DFT code, with a search for lower electronic states, 2 runs (41 atoms): 14 to 19 s each on one H100.", "ωB97M-V single point of a molecule in the DFT code, with a search for lower electronic states, 2 runs (41 atoms): 28 to 59 s each on one H100.", "rev-vdW-DF2 single points on 7 structures in the DFT code, with a search for lower electronic states (171 atoms): 429 s on 16 vCPUs (AMD EPYC).", "optB88-vdW single points on 7 structures in the DFT code, with a search for lower electronic states (171 atoms): 1,117 s on 16 vCPUs (Intel Xeon).", "HSE06-D3(BJ) single points on 7 structures in the DFT code, with a search for lower electronic states (171 atoms): 112 s on one H100.", "ωB97M-V single points on 7 structures in the DFT code, with a search for lower electronic states (171 atoms): 292 s on one H100.", "r²SCAN+rVV10 force constants by finite differences in the DFT code, 18 runs (37 to 171 atoms): 285 to 4,156 s each on 16 vCPUs (AMD EPYC, Intel Xeon).", "rev-vdW-DF2 single points on 8 structures in the DFT code, with a search for lower electronic states (160 atoms): 586 s on 16 vCPUs (Intel Xeon).", "optB88-vdW single points on 8 structures in the DFT code, with a search for lower electronic states (160 atoms): 504 s on 16 vCPUs (AMD EPYC).", "HSE06-D3(BJ) single points on 8 structures in the DFT code, with a search for lower electronic states (160 atoms): 155 s on one H100.", "ωB97M-V single points on 8 structures in the DFT code, with a search for lower electronic states (160 atoms): 376 s on one H100.", "HSE06-D3(BJ) single point, with a search for lower electronic states (119 atoms): 339 s on 16 vCPUs (AMD EPYC).", "ωB97M-V single point, with a search for lower electronic states (119 atoms): 694 s on 16 vCPUs (AMD EPYC)."]}